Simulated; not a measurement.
{"formula": "Cu4Au", "space_group": "C2/m", "property": "relaxed structure and formation energy", "method": {"name": "r²SCAN", "program": "dft", "known_error": "On alloys and other crystals with few anions or none in our tests, it missed measured formation enthalpies by 0.05 eV per atom and volumes by 1.5% on average. Its competing phases and elements may have used any of our builds. Put on one zero, their energies agreed within 0.13 meV per atom in nine of ten, but about one magnetic run in fifty ended in another state."}, "notes": ["A learned potential took the relaxation's first steps, and DFT finished it. No distortion of lower symmetry was looked for, except any that an order of spins or orbitals brings, so the crystal may be unstable against one.", "The values with spin–orbit coupling rest on a further run, with no atom moved. All the others leave it out.", "The hull is built from a list of measured and predicted phases of these elements, in the same method. Most of those were relaxed by a learned potential and then loosely by DFT, which in a few left the potential's cell as it was.", "In our tests the cohesive energies of 22 transition metals missed by 0.4 eV per atom on average, and a compound carries its elements' errors in proportion.", "The states at the Fermi level are averaged over about 0.1 eV.", "A label such as Cu1 counts that element's sites, in the structure's order.", "The formation energy is relative to fcc Cu and fcc Au."], "structure": {"cell": {"a": 8.649, "b": 2.696, "c": 6.427, "beta": 121.45}, "sites": [["Cu", "4i", 0.1895, 0, 0.7856], ["Cu", "4i", 0.3954, 0, 0.5862], ["Au", "2a", 0, 0, 0]], "relaxed_in": "r²SCAN", "before_relaxation": {"source": "a calculated one from the Alexandria database", "space_group": "C2/m", "cell": {"a": 8.82, "b": 2.712, "c": 6.501, "beta": 121.09}, "sites": [["Cu", "4i", 0.1906, 0, 0.7876], ["Cu", "4i", 0.3956, 0, 0.5863], ["Au", "2a", 0, 0, 0]]}}, "values": {"formation_energy_eV_per_atom": 0.004, "energy_above_hull_meV_per_atom": 37, "cohesive_energy_eV_per_atom": 3.8, "band_gap_eV": 0.0, "states_at_fermi_level_per_eV_per_atom": 0.26, "unenhanced_sommerfeld_coefficient_mJ_per_K2_per_mol_of_atoms": 0.62, "density_g_per_cm3": 11.72, "volume_Å3_per_atom": 12.79, "magnetic_order": "none", "formation_energy_with_spin_orbit_eV_per_atom": -0.006, "band_gap_with_spin_orbit_eV": 0.0, "states_at_fermi_level_with_spin_orbit_per_eV_per_atom": 0.27, "dimensions_of_bonding": 3, "is_polar": false, "nearest_neighbours_Å": {"Cu–Cu": 2.5, "Cu–Au": 2.63}, "neighbours": {"Cu1": "9 Cu at 2.50 to 2.74 Å and 3 Au (1 at 2.63 and 2 at 2.66 Å) [cuboctahedron]", "Cu2": "10 Cu at 2.50 to 2.70 Å and 2 Au at 2.68 Å [cuboctahedron]", "Au": "10 Cu (2 at 2.63, 4 at 2.66 and 4 at 2.68 Å) and 2 Au at 2.70 Å [cuboctahedron]"}, "lowest_mixture_of_other_formulas": [{"formula": "Cu3Au", "space_group": "Pm-3m", "share_of_atoms": 0.8, "formation_energy_eV_per_atom": -0.041, "structure_is_from": "the Materials Project"}, {"formula": "Cu", "share_of_atoms": 0.2}], "energy_above_that_mixture_meV_per_atom": 37}, "notes_on_the_results": {"notes": ["Another structure of this formula, one from Alexandria in space group I4/m, lies 26 meV per atom below the crystal. That structure has a formation energy of −0.022 eV per atom and 12.8 Å³ per atom, and is listed with 5 atoms in its primitive cell. On its own mesh of k-points, that structure's gap is zero in r²SCAN.", "No lower state came from starting with parallel spins."]}, "run_times": {"relaxation_and_ground_state": ["The learned potential PET-MAD, first guess at the structure, which DFT may not use (5 atoms): 14 s on 4 vCPUs (AMD EPYC).", "r²SCAN single point, 5 runs (5 atoms): from 14 s (525 k-points, light settings) to 38 s (1,470 k-points) on 4 vCPUs (Intel Xeon), summing to 1.9 min.", "r²SCAN relaxation, 2 runs (5 atoms): 15 s (1,470 k-points, 4 steps) and 20 s (675 k-points, 6 steps) on 16 vCPUs (Intel Xeon).", "r²SCAN single point with band energies (5 atoms, 735 k-points, bands at 884 k-points): 12 s on 16 vCPUs (Intel Xeon).", "r²SCAN single point with density of states (5 atoms, 288 k-points, 2,304-point k-mesh for the density of states): 23 s on 4 vCPUs (Intel Xeon).", "r²SCAN+SOC single point with density of states (5 atoms, 288 k-points, 2,304-point k-mesh for the density of states): 20 s on 16 vCPUs (Intel Xeon).", "Together these used 28 vCPU-minutes."]}}